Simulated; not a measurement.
{"formula": "TeSeO4", "space_group": "Cc", "property": "point defect", "of": {"defect": "Sb on Te's site"}, "method": {"name": "HSE06 supercell at one k-point, with the atoms held where r²SCAN left them after a search in PBEsol, and corrected for its size", "program": "VASP 6.6.1, with our DFT code for the band gap and the permittivities, and pydefect 0.10.1 for the correction", "known_error": "Twenty donors' levels were 0.13 eV from measured ones on average, but the eight deeper than 0.1 eV were 0.3 off and the worst 1.2."}, "notes": ["Only the nearest neighbours are listed, so longer bonds may be left out.", "The remaining notes are on the crystal's structure and ground state.", "The gap in r²SCAN is typically 20 to 30% too narrow, by our tests.", "With spin–orbit coupling a gap in r²SCAN is usually too narrow, so it needn't be nearer the real one than the gap without."], "caution": "Some of these results are doubtful; see the notes after them.", "values": {"host_band_gap_eV": 4.19, "stable_charges": [1, -1], "transition_levels": [{"charges": "+1/-1", "above_valence_band_eV": 1.42, "below_conduction_band_eV": 2.77}]}, "structure": {"cell": {"a": 8.078, "b": 12.558, "c": 4.462, "beta": 123.4}, "sites": [["Te", "4a", 0, 0.1107, 0], ["Se", "4a", 0.0014, 0.3777, 0.2583], ["O", "4a", 0.1881, 0.3902, 0.1809], ["O", "4a", 0.3146, 0.1068, 0.3123], ["O", "4a", 0.498, 0.4528, 0.885], ["O", "4a", 0.4988, 0.2544, 0.8238]], "relaxed_in": "r²SCAN", "starting_structure": "a measured one from the Crystallography Open Database"}, "ground_state": {"method": "r²SCAN", "program": "our DFT code", "energy_above_hull_meV_per_atom": 0, "magnetic_order": "none"}, "notes_on_the_results": {"notes": ["Charges from +1 to −1 were calculated, in a supercell of 60 atoms whose images lie 9.8 Å apart. There, at one mean-value k-point, away from Γ, VASP relaxed eight defect structures with PBEsol, and then, with r²SCAN, the best at each charge that the defect held. A relaxation stops, often at its first step in the second functional, once it is predicted to gain under 4 meV more in the first or 8 meV in the second, and that gain is counted. One that runs out of steps may have up to 50 meV left. The size correction (after Kumagai and Oba) uses a static permittivity taken as 7 to 165 by axis. In our DFT code's perturbation theory with r²SCAN a polar vibration is too near zero in frequency to fix the permittivity, and that vibration is taken as real and very soft. Of two sites it is on the one that is lowest at a charge of −1, by 0.01 eV in PBEsol. Its other charges were started only there, and on another site its levels may differ.", "VASP then ran HSE06 on four of the defect's structures and on the perfect cell, with the atoms held. Those are the states that were stable in r²SCAN or might become so, and the hybrid hasn't tested any other charge. The valence-band top is the perfect cell's highest level, moved by r²SCAN's step from its k-point to the true top, and the gap of 4.2 eV is HSE06's by our DFT code. These values leave out spin–orbit coupling, which narrows the ground state's gap by 0.13 eV.", "As the Fermi level rises through the gap, the defect's charge goes from +1 to −1. (+1/−1) lies 1.42 eV above the valence-band top and 2.77 eV below the conduction-band bottom. It takes more than one electron at once (negative U), and there the charge 0 lies 0.18 eV higher.", "Counting from the valence-band top, the study from r²SCAN's energies, in the same gap, has (+1/−1) at 1.41 eV.", "At a charge of −1, it has 5 O at 2.01 to 2.35 Å, where Te had 5 O at 1.90 to 2.23 Å. At a charge of +1, it has 6 O at 1.95 to 2.37 Å, where Te had 5 O at 1.90 to 2.23 Å, and lies 0.3 Å off the site, and one O atom has moved 0.7 Å towards the defect's site.", "HSE06 often makes so wide a gap too narrow, by a few tenths of an eV or, in the widest, by over 2 eV, so levels may lie further from one edge or both than is given, and one just inside the true gap may be missed.", "The remaining notes are on the crystal's structure and ground state.", "The crystal's structure is within 0.1 Å of space group Ima2.", "The crystal's relaxation began in space group P1 with 12 atoms in the primitive cell, and ended within 0.03 Å of the higher symmetry of space group Cc."]}, "run_times": {"this_property": ["Our DFT code, r²SCAN single point (12 atoms, 45 k-points): 9 s on 4 vCPUs (AMD EPYC).", "Our DFT code, r²SCAN single point (12 atoms, 210 k-points): 10 s on 16 vCPUs (AMD EPYC).", "Our DFT code, HSE06 single point with band energies (12 atoms, 45 k-points, bands at 6 k-points): 77 s on 16 vCPUs (AMD EPYC).", "Our DFT code, r²SCAN single point with band energies (12 atoms, 112 k-points, bands at 4 k-points): 23 s on 4 vCPUs (AMD EPYC).", "Our DFT code, r²SCAN DFPT Γ-point phonons, permittivity and Born charges with their ground state (12 atoms, 45 k-points, 256-point k-mesh for the density and further k-points of its own for the field's response): 62 s on 16 vCPUs (AMD EPYC).", "Our DFT code, r²SCAN DFPT Γ-point phonons with their ground state (12 atoms, 200 k-points): 77 s on 16 vCPUs (AMD EPYC).", "pydefect, finite-size charge corrections, 16 runs: 2 to 4 s each on 4 vCPUs (AMD EPYC), summing to 50 s.", "Its runs, timed or not, include those on the perfect crystal, and the semilocal search for the defect's structures."]}}